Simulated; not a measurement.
{"title": "Selective deposition: MoOCl₄ [tetrachlorooxomolybdenum] on a layer of the inhibitor SiMe₃(NMe₂) [(dimethylamino)trimethylsilane] on bare W(110)", "layer": {"each_molecule_binds_by": "SiMe₃(NMe₂) → SiC₅H₁₄N* + ½ H₂", "molecules_in_the_full_cell": 3, "molecules_per_nm2": 2.0, "note": "The layer is taken as given here, whether or not it would form and last at a process's temperature."}, "notation": "A star marks what is bound to the surface, and an inhibitor's group is written as its formula in square brackets.", "series": [{"series": "Selective deposition: MoOCl₄ [tetrachlorooxomolybdenum] on a layer of SiMe₃(NMe₂) [(dimethylamino)trimethylsilane] on each surface", "what_changes": "the surface"}, {"series": "Selective deposition: each precursor on a layer of SiMe₃(NMe₂) [(dimethylamino)trimethylsilane] on bare W(110)", "what_changes": "the precursor"}, {"series": "Selective deposition: MoOCl₄ [tetrachlorooxomolybdenum] on a layer of each inhibitor on bare W(110)", "what_changes": "the inhibitor"}], "method": {"slab": "The slab was cut from the bulk crystal, with 4 atomic layers. The lowest 2 are held at the bulk's places. Its pattern was then repeated in a wider cell. Learned potentials proposed the layer's packing. For this record DFT relaxed all but the 42 held atoms of the slab's 147 (W₈₄Si₃C₁₅H₄₂N₃), in a periodic cell of 12.94 by 12.94 Å at 118° (1.48 nm²) that is 27.5 Å high. Those atoms and that height are the full layer's.", "dft": "Plane-wave PAW DFT, with a cutoff of 540 eV (around which the plane waves fade out), a 2×2 mesh of k-points shifted from Γ by 0.5 and 0.5 of a step, Gaussian smearing of 0.2 eV and a dipole correction. Each gas is one molecule in a box, at the same cutoff. Structures were converged on r²SCAN+rVV10's own forces, to 0.05 eV/Å, or at worst 0.1, unless a doubt says otherwise, by our optimiser, in which a learned potential only chooses the next point. Each energy is then a single point with a search for lower electronic states, magnetic ones included. The values in optB88-vdW and rev-vdW-DF2 are such single points on r²SCAN+rVV10's structures, and not those methods' own minima or saddles.", "search": "The structures were proposed by the potential PET-MAD (PET-MAD-S 1.6, learned from r²SCAN without spin), with D3(BJ) added. For binding, the whole precursor was dropped on the layer from up to 32 starts, and the lowest were briefly annealed with the layer. A reaction's own start counts as bound too, unless the potential's way in to it has a hump that would hinder it. A lower start behind such a hump is noted, or listed as a reaction if it binds by over 1.8 eV. Each search's energies count from the lowest, in DFT, of a few forms of the layer alone, among them any lower one that it had itself made. These reactions were searched, unless a note says otherwise: the sort that is fastest on the clean face and up to two others, at the roomiest places that the layer leaves, and the likeliest of a few sorts of attack on the inhibitor. For each, the precursor was lowered into the layer from up to 32 starts, held with its bonds half made, and annealed. The lowest structures were climbed to saddles, or scanned along those bonds. Where the top was low, the precursor was also drawn back out by stages, to look for a higher point on its way in. DFT then converged the best path's top and its products, but didn't follow the path between them. A saddle has a negative curvature in DFT along the reacting bonds, and may have soft unstable motions besides. Where none was reached, the top is a structure that springs held, without the springs' energy, which can lie above or below the true saddle. Where the way in has a top too, the values are for the one whose free energy at 500 K is estimated to be higher, and each rate takes whichever is higher by its own method and temperature. A second learned potential also annealed some of the best structures, and its structure is used where DFT found that clearly lower. A lower pose or path, or another reaction altogether, may exist.", "states": "All of these are r²SCAN+rVV10's, unless a key names another method. An atom's number is its place in the cell, and a bonded neighbour is any atom within about 1.3 times the sum of the covalent radii, which at a saddle can be a mere contact. Energies count from the surface before the step, with any arriving gas far away. Atoms' moments are Hirshfeld's. The dipole is the whole cell's, and is positive where its positive end is on top. The room above a site is the mean distance to the inhibitors' nearest heavy atom from points 1.5, 3 and 4.5 Å above it, each counted up to 6 Å. Positions are those of the precursor and the atoms that hold it, with the vacuum along +z.", "rates": "Rates are by transition-state theory, from each named method's energies on r²SCAN+rVV10's structures, with a value for each temperature. The spread is the range of the methods' logarithms. rev-vdW-DF2 and optB88-vdW are close kin, so their agreement shows little. Gases are ideal, with their translation, rigid rotation, symmetry number and spin. Vibrations from the clean face are r²SCAN+rVV10's harmonic ones for the same sort of state without the inhibitor, so they leave out any entropy that crowding takes. Estimated vibrations come from a rule of ours, which turns a gas's rigid motions into soft vibrations and is fitted to calculated ones, so their prefactors are only typical ones. On 919 calculated states, most of them outside that fit, it misses the free energy's thermal part by 12% on average (about 13-fold in a rate at 280 °C), and by far more with bulky ligands, so it's shifted to match a like calculated state where there is one. Every site is taken to cover 0.2 nm², to match the calculated one, to ignore its neighbours and to trap each molecule that strikes it while it's empty. Desorption follows from that by detailed balance. “At once” marks a constant over kT/h, about 10¹³ s⁻¹, where this theory fails and no spread is given. A reaction's rate is how fast an unreacted site is converted for good, if that were its only reaction. A product can fall back until its by-product leaves, or until a further step uses it up, which is assumed to take a second. Only the time that a site spends unreacted is counted, so a rate can exceed that step's. A reaction with no barrier, whose product lies below the bound molecule, is taken straight from the gas, with no wait as that molecule, so its rate is an upper limit. The rate includes the wait for a molecule, so it can't exceed the collisions, and methods that all reach that limit may still differ on the barrier. Tunnelling, other conformers and a weakly bound molecule's free gliding are left out, so the spread isn't the whole error. These are single steps on an ideal face, and not rates of growth."}, "known_errors": ["This method's transition states missed our check against measurements: r²SCAN+rVV10 put 18 of 19, mostly of small molecules on silicon and metals, lower against the gas than experiments do, and was off by 0.38 eV on average (76% of their mean size, or 3.7 decades in a rate at 250 °C), and rev-vdW-DF2 by 0.30 eV (59%). A second check judged r²SCAN+rVV10's mean errors by pass marks that we fixed beforehand. Its measurements are mostly of small molecules, and its desorptions mostly of weakly bound ones, near 200 K. The 55 free-energy barriers to desorption from metals were 22% off, mostly too high, which passes, but is no better than guessing one value for all (rev-vdW-DF2 was 30% off, mostly too low, and misses). Without Au and Ag r²SCAN+rVV10's error is 32%, which would miss. The 31 on bare oxides and graphite were 18% off, which passes (rev-vdW-DF2 was 29% off, and misses). The 20 prefactors of desorption were 1.5 decades off, mostly too high, which only just passes, but is no better than guessing one value for all. The 16 free-energy barriers to a first reaction on metals were 26% off, mostly too low, which misses (rev-vdW-DF2 was 26% off, mostly too low, and misses). The 14 free-energy barriers to a layer's decomposition on metals were 51% off, mostly too high, which misses, and is no better than guessing one value for all (rev-vdW-DF2 was 50% off, and misses). The worst was four times too high, in a perfect layer that left its fragments no free site, and 3 more layers gave no value. The 10 chances that a precursor reacts at a collision were 4.2 decades off, too high in 8, which misses, and is no better than guessing one value for all (rev-vdW-DF2 was 4.0 decades off, too high in 8, and misses). About half of those references are our estimates from the dose that saturates a face, whereas the calculation is for its best site. The 12 chances that H₂ or CH₄ reacts at a collision with a metal were 1.6 decades off, too high in 12, which passes (rev-vdW-DF2 was 1.0 decades off, too high in 10, and passes). The 43 full layers' densities were 27% off, which misses. On metals the outcome was right for 42 of 43 molecules that react on heating, and 18 of 27 that leave whole, which misses. Another 5 of its slowest cases hadn't ended. No rate was checked for a precursor of Mo, Ru or Hf, on a native oxide, or for any precursor on a layer.", "The layer is one packing in a small periodic cell, on an ideal slab, and a missing molecule repeats in every cell. A real layer has a range of gaps, and boundaries and dirt, and can spread aside to make room. A co-reactant can also change it, as by hydrolysing a silane's remaining ligands. So these numbers don't say whether a real film grows. No barrier in a layer has been checked against a measurement.", "Forty cases on layers were searched again, from another seed and with twice the effort. In r²SCAN+rVV10, 76 bound states moved by 0.06 eV on average (5% of the binding), and three were lower by 0.2 to 0.9 eV. 126 reactions' tops moved by 0.15 eV (13% of their mean distance from the gas's level): 12 were lower by 0.2 to 1.3 eV, and 14 higher by 0.2 to 1.0. So the fastest rate at 250 °C moved over a hundredfold on 17 of 75 faces. Both searches share their potentials and their rules for sites, and can miss the same path.", "Outside the rates, energies are electronic ones, extrapolated to no smearing, with no zero-point, thermal or entropy terms and no spin–orbit coupling. They hold for this slab and coverage, and the slab's size wasn't varied for this case.", "These are calculated steps on ideal slabs, and no forecast of whether or where a film grows, even where the methods agree. A rule that we built on such steps called 22 of 50 published cases of selective deposition rightly (44%), where always saying “no selectivity” gets 25."], "on_the_full_layer": {"the_layer_alone": {"room_above_the_roomiest_site_Å": 2.4, "work_function_eV": 2.84, "dipole_e_Å": 1.8}, "binding": {"doubts": ["Some of these results are doubtful; see the notes after them."], "value": {"quantity": "adsorption energy of the whole precursor, which is negative where it binds", "eV": {"r²SCAN+rVV10": -4.74, "optB88-vdW": -4.18, "rev-vdW-DF2": -4.04}, "agreement": "The slab's 3 methods with dispersion agree on the sign, and span 0.70 eV, or 15% of r²SCAN+rVV10's value."}, "held_by": "bonding of its Mo to the face's W, bonding of its O to the face's W and bonding of its Cl to the face's W", "shortest_distances_Å": {"its Cl to the face's W": 2.44, "its O to the face's W": 1.85, "its Mo to the face's W": 2.59}, "height_of_its_Mo_above_the_undisturbed_layer's_highest_heavy_atom_Å": -2.6, "bader_charge_of_the_bound_molecule_e": -2.25, "notes_on_the_results": {"doubts": ["The search moved inhibitors by up to 2.7 Å across the face, and the energies include that. No barrier to those moves was calculated, so the layer may block more than this shows."]}}, "reactions": [{"sort": "scission of its Mo–Cl bond", "equation": "MoOCl₄ → MoOCl₃* + Cl*, where the product has changes beyond this equation (1 more Cl parted from the Mo)", "outcome": "DFT converged a saddle, which in the learned potential leads from the whole precursor to the products.", "doubts": ["Some of these results are doubtful; see the notes after them."], "values": [{"quantity": "energy of the saddle, from the layer and the gas apart", "eV": {"r²SCAN+rVV10": -4.18, "optB88-vdW": -3.66, "rev-vdW-DF2": -3.56}, "agreement": "The slab's 3 methods with dispersion agree on the sign, and span 0.62 eV, or 15% of r²SCAN+rVV10's value."}, {"quantity": "barrier, from the bound precursor to the saddle", "eV": {"r²SCAN+rVV10": 0.56, "optB88-vdW": 0.51, "rev-vdW-DF2": 0.48}, "agreement": "The slab's 3 methods with dispersion span 0.08 eV, or 14% of r²SCAN+rVV10's value."}, {"quantity": "reaction energy with all the products on the surface, from the layer and the gas apart", "eV": {"r²SCAN+rVV10": -4.85, "optB88-vdW": -4.25, "rev-vdW-DF2": -4.17}, "agreement": "The slab's 3 methods with dispersion agree on the sign, and span 0.68 eV, or 14% of r²SCAN+rVV10's value."}], "states": [{"state": "the reaction's top", "energy_eV": -4.18, "lengths_Å": {"Mo148–Cl150": 2.86, "Mo148–W65": 2.89, "Cl150–W69": 2.51}, "height_of_its_Mo_above_the_undisturbed_layer's_highest_heavy_atom_Å": -2.6, "bonded_neighbours_Å": {"W65": "O149 1.88, 10 W at 2.70 to 3.21, Mo148 2.89", "W69": "Cl150 2.51, 10 W at 2.64 to 3.21", "Mo148": "O149 1.93, Cl152 2.48, Cl153 2.48, Cl151 2.58, Cl150 2.86, W64 2.75, W82 2.75, W65 2.89, W81 3.28", "Cl150": "W64 2.43, W69 2.51, W68 2.98, Mo148 2.86"}, "bader_charges_e": {"W65": 0.56, "W69": 0.14, "Mo148": 1.24, "Cl150": -0.63}, "moments_muB": {"cell": 0.77, "W65": 0.0, "W69": 0.0, "Mo148": 0.76, "Cl150": 0.0}, "work_function_eV": 3.93, "dipole_e_Å": 0.92}, {"state": "the products on the surface", "energy_eV": -4.85, "lengths_Å": {"Mo148–Cl150": 3.38, "Mo148–W65": 2.88, "Cl150–W69": 2.45}, "height_of_its_Mo_above_the_undisturbed_layer's_highest_heavy_atom_Å": -2.7, "bonded_neighbours_Å": {"W65": "O149 1.92, 10 W at 2.71 to 3.22, Mo148 2.88", "W69": "Cl150 2.45, 10 W at 2.63 to 3.22", "Mo148": "O149 1.87, Cl153 2.40, Cl152 2.46, W64 2.64, W82 2.73, W65 2.88, W81 3.16", "Cl150": "W68 2.44, W69 2.45, W64 2.51"}, "bader_charges_e": {"W65": 0.52, "W69": 0.14, "Mo148": 1.16, "Cl150": -0.65}, "moments_muB": {"cell": 0.84, "W65": 0.0, "W69": 0.01, "Mo148": 0.77, "Cl150": 0.02}, "work_function_eV": 3.77, "dipole_e_Å": 1.05}], "positions_Å": {"the reaction's top": "W64 2.26 3.74 12.67; W65 2.16 6.56 12.76; W66 -0.55 8.22 12.64; W68 5.06 2.13 12.59; W69 4.82 4.95 12.60; W82 -0.46 5.41 12.64; Mo148 1.08 4.91 14.86; O149 2.22 6.45 14.64; Cl150 3.74 3.88 14.60; Cl151 -0.70 6.77 14.70; Cl152 1.94 5.13 17.18; Cl153 -0.83 3.94 16.11"}, "notes_on_the_results": {"doubts": ["The search moved inhibitors by up to 2.7 Å across the face, and the energies include that. No barrier to those moves was calculated, so the layer may block more than this shows.", "Bonds that the equation doesn't show have changed in the products on the surface (Mo148–Cl151 parted), and its energy includes that."]}}], "not_searched": ["No further reaction was searched, since in the learned potential the precursor reacts freely with the face itself."], "note_on_the_rates": "The bound precursor hardly leaves at these temperatures, so its metal is taken up however slowly it then reacts.", "rates": {"celsius": [250, 400, 550], "gas_pressure_Pa": 10, "log10_collisions_with_a_site_per_second": [4.2, 4.1, 4.1], "the_whole_molecule": {"vibrations": "estimated", "entropy_of_adsorption_J_per_mol_K_at_400_C_and_1_bar": -193, "desorption": {"log10_prefactor_per_second_at_400_C": 18.0, "arrhenius_activation_energy_eV_at_400_C": {"r²SCAN+rVV10": 4.61, "rev-vdW-DF2": 3.91, "optB88-vdW": 4.04}, "log10_rate_constant_per_second": {"r²SCAN+rVV10": [-26.4, -16.5, -10.3], "rev-vdW-DF2": [-19.8, -11.3, -6.0], "optB88-vdW": [-21.0, -12.3, -6.8], "spread": [6.6, 5.2, 4.3]}}, "log10_share_of_sites_taken_if_it_did_not_react": {"r²SCAN+rVV10": [0.0, 0.0, 0.0], "rev-vdW-DF2": [0.0, 0.0, 0.0], "optB88-vdW": [0.0, 0.0, 0.0], "spread": [0.0, 0.0, 0.0]}}, "reactions": [{"equation": "MoOCl₄ → MoOCl₃* + Cl*, where the product has changes beyond this equation (1 more Cl parted from the Mo)", "note": "By r²SCAN+rVV10 at 250 °C its product mostly falls back, so its rate rests on the assumed further step, and would be higher if that is quicker.", "vibrations": "from the clean face and estimated", "over_its_transition_state_from_the_bound_molecule": {"log10_prefactor_per_second_at_400_C": 13.2, "arrhenius_activation_energy_eV_at_400_C": {"r²SCAN+rVV10": 0.61, "rev-vdW-DF2": 0.54, "optB88-vdW": 0.57}, "log10_rate_constant_per_second": {"r²SCAN+rVV10": [7.3, 8.6, 9.5], "rev-vdW-DF2": [8.0, 9.2, 9.9], "optB88-vdW": [7.7, 8.9, 9.7], "spread": [0.7, 0.6, 0.4]}}, "log10_reverse_rate_constant_per_second": {"r²SCAN+rVV10": [6.2, 7.7, 8.7], "rev-vdW-DF2": [6.8, 8.3, 9.2], "optB88-vdW": [7.0, 8.3, 9.2], "spread": [0.8, 0.6, 0.5]}, "log10_rate_of_first_reaching_its_product_per_site_per_second": {"r²SCAN+rVV10": [4.2, 4.1, 4.1], "rev-vdW-DF2": [4.2, 4.1, 4.1], "optB88-vdW": [4.2, 4.1, 4.1], "spread": [0.0, 0.0, 0.0]}, "log10_rate_per_site_per_second": {"r²SCAN+rVV10": [1.1, 0.9, 0.7], "rev-vdW-DF2": [1.2, 0.9, 0.8], "optB88-vdW": [0.7, 0.6, 0.5], "spread": [0.5, 0.3, 0.3]}}]}}, "on_the_layer_with_one_molecule_missing": {"the_layer_alone": {"room_above_the_roomiest_site_Å": 4.3, "work_function_eV": 3.26, "dipole_e_Å": 1.46}, "binding": {"value": {"quantity": "adsorption energy of the whole precursor, which is negative where it binds", "eV": {"r²SCAN+rVV10": -6.12, "optB88-vdW": -5.39, "rev-vdW-DF2": -5.37}, "agreement": "The slab's 3 methods with dispersion agree on the sign, and span 0.75 eV, or 12% of r²SCAN+rVV10's value."}, "held_by": "bonding of its Mo to the face's W, bonding of its O to the face's W and bonding of its Cl to the face's W", "shortest_distances_Å": {"its O to the face's W": 1.97, "its Mo to the face's W": 2.61}, "height_of_its_Mo_above_the_undisturbed_layer's_highest_heavy_atom_Å": -2.6, "bader_charge_of_the_bound_molecule_e": -2.4}, "reactions": [{"sort": "scission of its Mo–Cl bond", "equation": "MoOCl₄ → MoOCl₃* + Cl*", "outcome": "DFT converged a saddle, which in the learned potential leads from the whole precursor to the products. On the way in between the inhibitors, the potential found no hump that lay above both its own top of the reaction and a level 1.1 eV under the gas. That top lies below the bound precursor, so no barrier from there was found.", "values": [{"quantity": "energy of the saddle, from the layer and the gas apart", "eV": {"r²SCAN+rVV10": -6.81, "optB88-vdW": -6.15, "rev-vdW-DF2": -6.1}, "agreement": "The slab's 3 methods with dispersion agree on the sign, and span 0.71 eV, or 10% of r²SCAN+rVV10's value."}, {"quantity": "reaction energy with all the products on the surface, from the layer and the gas apart", "eV": {"r²SCAN+rVV10": -7.3, "optB88-vdW": -6.56, "rev-vdW-DF2": -6.54}, "agreement": "The slab's 3 methods with dispersion agree on the sign, and span 0.76 eV, or 10% of r²SCAN+rVV10's value."}], "notes": ["In optB88-vdW the atoms' moments differ much from r²SCAN+rVV10's in the reaction's top.", "In rev-vdW-DF2 the atoms' moments differ much from r²SCAN+rVV10's in the reaction's top."], "states": [{"state": "the reaction's top", "energy_eV": -6.81, "lengths_Å": {"Mo127–Cl129": 2.95, "Cl129–W64": 2.48}, "height_of_its_Mo_above_the_undisturbed_layer's_highest_heavy_atom_Å": -2.7, "bonded_neighbours_Å": {"W64": "Cl129 2.48, 10 W at 2.63 to 3.30, Mo127 2.89", "Mo127": "O128 2.11, Cl131 2.39, Cl130 2.44, Cl132 2.49, Cl129 2.95, W81 2.55, W64 2.89, W84 2.94, W80 3.24", "Cl129": "W64 2.48, W65 2.68, Mo127 2.95"}, "bader_charges_e": {"W64": 0.2, "Mo127": 1.19, "Cl129": -0.63}, "moments_muB": {"cell": 0.88, "W64": -0.03, "Mo127": 0.82, "Cl129": 0.0}, "work_function_eV": 3.97, "dipole_e_Å": 0.89}, {"state": "the products on the surface", "energy_eV": -7.3, "lengths_Å": {"Mo127–Cl129": 3.96, "Cl129–W64": 2.47}, "height_of_its_Mo_above_the_undisturbed_layer's_highest_heavy_atom_Å": -2.7, "bonded_neighbours_Å": {"W64": "O128 2.16, Cl129 2.47, 10 W at 2.71 to 3.23, Mo127 3.14", "Mo127": "O128 2.19, Cl131 2.37, Cl130 2.42, Cl132 2.45, W81 2.50, W80 2.88, W84 2.95, W64 3.14", "Cl129": "W64 2.47, W69 2.64, W65 2.65"}, "bader_charges_e": {"W64": 0.44, "Mo127": 1.06, "Cl129": -0.65}, "moments_muB": {"cell": 0.82, "W64": -0.03, "Mo127": 0.8, "Cl129": 0.0}, "work_function_eV": 3.69, "dipole_e_Å": 1.12}]}, {"sort": "the reaction of a pose as DFT relaxed it", "equation": "MoOCl₄ → its products* (Mo–O parted)", "outcome": "A pose that the learned potential had reached from the gas, with springs keeping the precursor whole, reacted as DFT relaxed it. No barrier before that pose was searched for.", "values": [{"quantity": "reaction energy with all the products on the surface, from the layer and the gas apart", "eV": {"r²SCAN+rVV10": -7.63, "optB88-vdW": -6.87, "rev-vdW-DF2": -6.81}, "agreement": "The slab's 3 methods with dispersion agree on the sign, and span 0.82 eV, or 11% of r²SCAN+rVV10's value."}], "states": [{"state": "the products on the surface", "energy_eV": -7.63, "height_of_its_Mo_above_the_undisturbed_layer's_highest_heavy_atom_Å": -2.5, "bonded_neighbours_Å": {"Mo127": "Cl131 2.35, Cl130 2.41, Cl132 2.45, Cl129 2.46, W81 2.59, W84 2.95, W80 3.00, W64 3.22"}, "bader_charges_e": {"Mo127": 1.05}, "moments_muB": {"cell": 0.95, "Mo127": 0.92}, "work_function_eV": 3.7, "dipole_e_Å": 1.11}], "positions_Å": {"the products on the surface": "W64 2.31 3.80 12.77; W77 -2.94 4.36 12.74; W80 0.04 0.02 12.77; W81 -0.24 2.71 12.72; W82 -0.37 5.52 12.62; W84 2.58 1.06 12.72; Mo127 0.84 1.93 14.94; O128 -1.19 4.23 13.86; Cl129 2.13 4.01 15.25; Cl130 2.98 0.83 15.13; Cl131 -0.77 2.66 16.49; Cl132 -0.11 -0.31 15.22"}}], "not_searched": ["No further reaction was searched, since in the learned potential the precursor reacts freely with the face itself."], "note_on_the_rates": "The bound precursor hardly leaves at these temperatures, so its metal is taken up however slowly it then reacts.", "rates": {"celsius": [250, 400, 550], "gas_pressure_Pa": 10, "log10_collisions_with_a_site_per_second": [4.2, 4.1, 4.1], "the_whole_molecule": {"vibrations": "estimated", "entropy_of_adsorption_J_per_mol_K_at_400_C_and_1_bar": -193, "desorption": {"log10_prefactor_per_second_at_400_C": 18.0, "arrhenius_activation_energy_eV_at_400_C": {"r²SCAN+rVV10": 5.99, "rev-vdW-DF2": 5.23, "optB88-vdW": 5.26}, "log10_rate_constant_per_second": {"r²SCAN+rVV10": [-39.7, -26.8, -18.7], "rev-vdW-DF2": [-32.5, -21.2, -14.1], "optB88-vdW": [-32.7, -21.4, -14.2], "spread": [7.2, 5.6, 4.6]}}, "log10_share_of_sites_taken_if_it_did_not_react": {"r²SCAN+rVV10": [0.0, 0.0, 0.0], "rev-vdW-DF2": [0.0, 0.0, 0.0], "optB88-vdW": [0.0, 0.0, 0.0], "spread": [0.0, 0.0, 0.0]}}, "reactions": [{"equation": "MoOCl₄ → MoOCl₃* + Cl*", "vibrations": "from the clean face and estimated", "over_its_transition_state_from_the_bound_molecule": {"log10_rate_constant_per_second": {"r²SCAN+rVV10": ["at once", "at once", "at once"], "rev-vdW-DF2": ["at once", "at once", "at once"], "optB88-vdW": ["at once", "at once", "at once"]}}, "log10_rate_per_site_per_second_if_it_were_the_only_reaction": {"r²SCAN+rVV10": [4.2, 4.1, 4.1], "rev-vdW-DF2": [4.2, 4.1, 4.1], "optB88-vdW": [4.2, 4.1, 4.1], "spread": [0.0, 0.0, 0.0]}}, {"equation": "MoOCl₄ → its products* (Mo–O parted)", "note": "No barrier was found on the path to its product, so its rate is an upper limit.", "vibrations": "estimated", "log10_chance_that_a_colliding_molecule_reacts_before_it_leaves": {"r²SCAN+rVV10": [0.0, 0.0, 0.0], "rev-vdW-DF2": [0.0, 0.0, 0.0], "optB88-vdW": [0.0, 0.0, 0.0], "spread": [0.0, 0.0, 0.0]}, "log10_rate_per_site_per_second_if_it_were_the_only_reaction": {"r²SCAN+rVV10": [4.2, 4.1, 4.1], "rev-vdW-DF2": [4.2, 4.1, 4.1], "optB88-vdW": [4.2, 4.1, 4.1], "spread": [0.0, 0.0, 0.0]}}]}}, "run_times": ["annealing of the layer with the learned potential PET-MAD and D3(BJ), 2 runs (126 to 147 atoms): 424 to 437 s each on 16 vCPUs (AMD EPYC).", "search for the precursor's poses on the layer with the learned potential PET-MAD and D3(BJ), 2 runs (132 to 153 atoms): 477 to 480 s each on 16 vCPUs (AMD EPYC).", "search for the precursor's reaction in the layer with the learned potential PET-MAD and D3(BJ), 2 runs (132 to 153 atoms): 2,068 to 2,385 s each on 16 vCPUs (AMD EPYC).", "r²SCAN+rVV10 relaxation of a molecule in the DFT code, with the learned potential PET-MAD choosing the steps (6 atoms): 19 s on 8 vCPUs (AMD EPYC).", "r²SCAN+rVV10 single point of a molecule in the DFT code, with a search for lower electronic states (6 atoms): 23 s on 8 vCPUs (AMD EPYC).", "r²SCAN+rVV10 relaxation, with the learned potential PET-MAD choosing the steps, 11 runs (126 to 153 atoms): 66 to 1,944 s each on 16 vCPUs (AMD EPYC, Intel Xeon).", "anneals by molecular dynamics, and relaxations with a learned potential, and not DFT, 4 runs (132 to 153 atoms): 58 to 178 s each on one shared H100.", "r²SCAN+rVV10 single point, with a search for lower electronic states, 9 runs (126 to 153 atoms): 744 to 1,582 s each on 16 vCPUs (AMD EPYC).", "r²SCAN+rVV10 relaxation, with the learned potential PET-MAD choosing the steps, 5 runs (132 to 153 atoms): 355 to 974 s each on 32 vCPUs (AMD EPYC, Intel Xeon).", "r²SCAN+rVV10 single point, with a search for lower electronic states, 7 runs (132 to 153 atoms): 282 to 1,410 s each on 32 vCPUs (AMD EPYC, Intel Xeon).", "r²SCAN+rVV10 search for a saddle in the DFT code, with the learned potential PET-MAD choosing the steps, 2 runs (132 to 153 atoms): 297 to 828 s each on 16 vCPUs (AMD EPYC, Intel Xeon).", "r²SCAN+rVV10 search for a saddle in the DFT code, with the learned potential PET-MAD choosing the steps, 2 runs (132 to 153 atoms): 440 to 496 s each on 32 vCPUs (AMD EPYC).", "rev-vdW-DF2 single point, with a search for lower electronic states, 2 runs (126 to 147 atoms): 517 to 1,648 s each on 16 vCPUs (AMD EPYC, Intel Xeon).", "optB88-vdW single point, with a search for lower electronic states, 2 runs (126 to 147 atoms): 524 to 1,219 s each on 16 vCPUs (Intel Xeon).", "rev-vdW-DF2 single point of a molecule in the DFT code, with a search for lower electronic states (6 atoms): 56 s on 8 vCPUs (Intel Xeon).", "optB88-vdW single point of a molecule in the DFT code, with a search for lower electronic states (6 atoms): 19 s on 8 vCPUs (AMD EPYC).", "rev-vdW-DF2 single point, with a search for lower electronic states, 7 runs (132 to 153 atoms): 241 to 742 s each on 32 vCPUs (AMD EPYC, Intel Xeon).", "optB88-vdW single point, with a search for lower electronic states, 7 runs (132 to 153 atoms): 246 to 1,220 s each on 32 vCPUs (AMD EPYC, Intel Xeon)."]}